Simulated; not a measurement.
{"formula": "LiCu3Br4", "space_group": "I-42m", "property": "effective masses", "method": {"name": "r²SCAN without spin–orbit coupling or phonons, as the bare bands' conductivity masses, averaged over each edge's carriers at 300 K", "program": "The DFT code and BoltzTraP2 26.3.1"}, "notes": ["A carrier's mass is the harmonic mean over directions.", "The distance to the next band is the least at one k-point, among the states within 0.1 eV of the edge.", "The remaining notes are on the crystal's structure and ground state.", "r²SCAN binds monovalent Cu in halides too weakly against divalent Cu and the metal, by 0.3 to 0.5 eV for each Cu atom in our tests against measurement. So it makes the real CuCl, CuBr and CuI unstable, and halides with less Cu too stable.", "r²SCAN puts Cu's and Ag's filled d levels too high, so such a compound's gap is typically 1 to 2 eV too narrow, and can close."], "caution": "Some of these results are doubtful; see the notes after them.", "structure": {"cell": {"a": 5.7, "c": 11.398}, "sites": [["Li", "2a", 0, 0, 0], ["Cu", "2b", 0, 0, 0.5], ["Cu", "4d", 0, 0.5, 0.25], ["Br", "8i", 0.2449, 0.2449, 0.3727]], "relaxed_in": "r²SCAN", "starting_structure": "a calculated one from the Alexandria database"}, "values": {"electron_mass_mₑ": 0.28, "electron_density_of_states_mass_mₑ": 0.27, "effective_density_of_conduction_states_at_300_K_per_cm3": 3.5e+18, "conduction_bottom_at": "Γ", "distance_to_the_next_conduction_band_eV": 1.93, "hole_mass_mₑ": 1.8, "hole_masses_by_direction_mₑ": {"in the ab plane": 1.8, "along c": 1.9}, "hole_density_of_states_mass_mₑ": 4.0, "effective_density_of_valence_states_at_300_K_per_cm3": 2e+20, "valence_top_at": "Γ", "distance_to_the_next_valence_band_eV": 0.0}, "ground_state": {"method": "r²SCAN", "program": "dft", "energy_above_hull_meV_per_atom": 40, "magnetic_order": "none"}, "notes_on_the_results": {"notes": ["The gap of these bands, 1.52 eV, is well under HSE06's with spin–orbit coupling, 2.79, so a light band's mass is probably too light."], "on_the_method": {"known_error": "These bands' gap is far from HSE06's, which our tests don't cover, and a light band's mass can then be off by a factor of two or more."}}, "run_times": {"this_property": ["r²SCAN single point with band energies, 2 runs (8 atoms, 75 k-points): 14 s (bands at 38 k-points) and 17 s (bands at 44 k-points) on 4 vCPUs (Intel Xeon).", "r²SCAN single point with band energies, 4 runs (8 atoms, 75 k-points): from 5 s (bands at 158 k-points) to 17 s (bands at 320 k-points) on 16 vCPUs, summing to 50 s.", "BoltzTraP2, band interpolation and Boltzmann transport (8 atoms, 5 bands, 465 irreducible k-points): 20 s on 4 vCPUs (AMD EPYC).", "Together these used 17 vCPU-minutes."]}}